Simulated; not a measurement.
{"formula": "FeBe5", "space_group": "F-43m", "property": "magnetocrystalline anisotropy and orbital moments", "method": {"name": "r²SCAN with spin–orbit coupling, in the projected form, by second variation, summed by tetrahedra, without the spins' canting", "program": "dft", "known_error": "On 20 ferromagnetic metals in our tests, given their measured structures and orders, it had the measured easy direction for 16 and the anisotropy constant within a factor of two for 10, but another order can reverse its sign. r²SCAN has no unique form for spins that can tilt. On 60 random magnets with small cells, in the DFT code but with smearing, older PAW data and coarser k-meshes, the spin–orbit part in its multicollinear form, which we trust less, differed from the projected form's by a median of 21%, and had the other sign for 6."}, "notes": ["The anisotropy is for 0 K, and includes the dipolar energy. We haven't tested the orbital moments against measurements.", "The remaining notes are on the crystal's structure and ground state.", "A real form can lie above another if it is made at high pressure or temperature. DFT can also misrank two forms, as r²SCAN puts rutile above anatase, and hcp Co above bcc.", "r²SCAN puts the magnetic metals Cr, Fe and Co too low in energy beside many of their compounds, so one that has been made can seem unstable, most of all where that element is among its competing phases.", "r²SCAN can give a metal moments that are too large, or that the real one lacks, and can choose the wrong order."], "caution": "The crystal's structure or ground state is in some doubt; see the notes after the results.", "values": {"anisotropy_constant_MJ_per_m3": -0.042, "anisotropy_energy_meV_per_magnetic_atom": -0.013, "easy_plane_at_right_angles_to": "c", "direction_is_clear_of_the_k_point_error": true, "orbital_moments_μB": {"spins along c": {"Fe": 0.062}, "spins along a": {"Fe": 0.07}}}, "structure": {"cell": {"a": 5.871}, "sites": [["Fe", "4a", 0, 0, 0], ["Be", "4c", 0.25, 0.25, 0.25], ["Be", "16e", 0.6256, 0.6256, 0.6256]], "relaxed_in": "r²SCAN", "starting_structure": "a calculated one from the Materials Project"}, "ground_state": {"method": "r²SCAN", "program": "dft", "energy_above_hull_meV_per_atom": 77, "magnetic_order": "antiferromagnetic"}, "notes_on_the_results": {"notes": ["In the calculated order, spins are opposed in 2/3 of the Fe–Fe pairs at 4.15 Å and in 1/3 at 5.87 Å. The real crystal's pattern can be another.", "Spin–orbit coupling is added to the collinear state by second variation. In r²SCAN the spin moments within atomic spheres are Fe ±2.31 μB.", "The spins lie in the plane at right angles to c. Along c they cost 0.0133 meV per magnetic atom more, so K = −0.042 MJ/m³, to within about 0.018 from the k-points and how they are summed. The order has less symmetry than the crystal, and this is for the domain whose spins are reversed by the shortest step along c and kept by that along a.", "In meV per magnetic atom, the energy along a less that along c is made of −0.0302 from spin–orbit coupling in second variation with smearing, +0.0111 from removing the smearing and +0.0059 from the dipolar fields between the atoms (without a sample's shape). Half the change in each element's spin–orbit energy is Fe −0.0316, Be +0.0001. That splits what two elements cause together equally between them, and would add up to the first part if second order were exact.", "Orbital moments are means over a site's atoms, projected on orthogonalised (Löwdin) atomic orbitals, in second variation, and positive where parallel to the atom's spin.", "The dipolar part is summed over the spin density of the run without spin–orbit coupling. It leaves out each atom's field on itself, taking an atom to be all the points that lie nearest to it. With touching spheres as the atoms, it would be +0.0062 meV per magnetic atom, in place of +0.0059.", "In its projected form, r²SCAN sees the spin density only along the direction that is being tested, so a tilt of the spins away from that direction has no exchange field. Symmetry lets the spins cant when they lie along some of these directions. The projected form leaves out the energy of that canting, which can exceed the whole anisotropy, and reverse its sign.", "The finest k-mesh has 1,960 points. The directions' energies are summed on it by tetrahedra, which have no smearing but converge more slowly with the k-mesh. The density, the spin and orbital moments and the elements' shares have a Gaussian smearing of 0.1 eV. The PAW data and the cutoff, of 561 eV, are the defaults of the DFT code.", "The remaining notes are on the crystal's structure and ground state.", "Another structure of this formula, one from Alexandria in space group Cmmm, lies 29 meV per atom below the crystal.", "In its magnetic order, a distortion strains the crystal by up to 0.3% and shifts atoms by up to 0.02 Å, which is averaged out in the structure that is given."]}, "run_times": {"this_property": ["r²SCAN single point (24 atoms, 245 k-points, spin-polarised): 33 s on 4 vCPUs (Intel Xeon).", "NumPy and SciPy, dipolar sum over the spin density: 16 s on 4 vCPUs (Intel Xeon).", "r²SCAN single point with force-theorem magnetic anisotropy, continued from the converged state (24 atoms, 245 k-points, 1,960-point k-mesh for the non-self-consistent bands, spin-polarised): 10 min on 4 vCPUs (Intel Xeon).", "Together these used 45 vCPU-minutes."]}}